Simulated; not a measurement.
{"material": "amorphous Si₀.₉Zr₀.₁O₂ on GaAs", "family": "amorphous insulators on silicon, germanium and other cubic channels", "design": {"channel": "GaAs", "host": "Si", "guest": "Zr", "share": 0.1, "nitrogen": 0}, "what": "one periodic stack of amorphous Si₀.₉Zr₀.₁O₂ and GaAs(001), with two interfaces", "formula": "Ga48Zr5As40O108Si43", "method": "A stack is periodic, with two abrupt interfaces on GaAs(001), and has no native oxide, interlayer, hydrogen or fixed charge. Both of the channel's faces end in Ga. The insulator has just enough extra anions to take the electrons of the faces' cut bonds. The insulator was melted and quenched between the faces by the learned potential PET-MAD, with every mass set to 25 u, under restraints that keep the channel whole, its back bonds free of anions, the anions apart and the film unpolarised. Then r²SCAN relaxed it for up to about eight steps at one k-point, with the channel's inner planes held, and lined up the two sides by the potentials at their atoms. The insulator's edges are medians over 6 cells of the glass alone, which PET-MAD quenched and r²SCAN relaxed. They are from PBE0 with 1/ε∞ of exact exchange, in one snapshot of PET-MAD's zero-point and 300 K vibrations. The channel's edges are HSE06's at r²SCAN's lattice, with the valence edge raised as spin–orbit coupling raises r²SCAN's. The code is our DFT code, but for the channel's lattice and spin–orbit shift and the glass's ε∞, which are VASP's.", "check_against_measurements": {"summary": "This method failed its check, against internal photoemission from one group on 12 channels and photoemission from seven groups on silicon. Between channels, a change in the insulator's conduction edge over the channel's valence edge was 0.68 eV off (root mean square), where 0.5 was allowed and predicting no change gives 0.70. A change of insulator was 0.69 eV off for electrons, against 0.64, and 0.87 for holes, against 0.92. Without silica, both were about twice as far off as predicting no change. Against internal photoemission, the conduction edges of insulators other than silica lay 0.5 eV too low on silicon, on average, and 0.5 eV too high on germanium. Barriers for holes were 0.7 eV too high on average, and Al₂O₃'s and HfO₂'s on silicon 0.9 to 2.3 eV too high. Nine of the alloy channels weren't compared, SiGe among them. The channel's gap, which the barrier for electrons subtracts, is unchecked, as are the density, the permittivity and the bonds.", "properties": {}}, "caveats": ["The potential feels no long-range field, and it sets where the ions near the interface end up, and so the interface's dipole. Melting eight pairs again in r²SCAN moved their mean barriers by up to 0.7 eV, and the standard errors leave that out.", "A stack has a gap if r²SCAN gives it over 0.3 eV at its one k-point. The others are averaged in, and the mean is unsound if they are the majority.", "By our own rule, a cell is partly crystallised if its cations' strongest Bragg peak is over half a perfect crystal's. Glassy ones have 0.15 to 0.4 of it, and some lie between.", "The hybrid's gaps of these glasses can miss those of real films by about 2 eV either way. Silica's is 9.9 eV against a measured 8.9 (Afanas'ev and Stesmans, 2000)."], "this_stack": {"electron_barrier_ev": 3.722, "hole_barrier_ev": 4.437, "r2scan_gap_at_one_k_point_ev": 1.575}, "mean_of_all_stacks": {"electron_barrier_ev": 3.791, "hole_barrier_ev": 4.368, "percent_with_a_gap": 90.0}, "partly_crystallised": false, "strongest_bragg_peak_of_the_cations": 0.152, "mean_atom_of_the_channel_faces": {"bonds_to_insulator_anions": 1.875, "bonds_to_insulator_cations": 0.0, "bonds_along_the_face": 0.0, "share_with_under_four_bonds": 0.188}, "largest_force_left_ev_angstrom": 0.063, "quench_ps": 13.8, "structure_from_learned_potential": {"lattice_angstrom": [[11.336, 0.0, 0.0], [0.0, 11.336, 0.0], [0.0, 0.0, 32.936]], "sites_fractional": [["Ga", 0.9547, 0.963, 0.4348], ["Ga", 0.2631, 0.253, 0.437], ["Ga", 0.0275, 0.5248, 0.4173], ["Ga", 0.2668, 0.8437, 0.4419], ["Ga", 0.5007, 0.9967, 0.4248], ["Ga", 0.7045, 0.2156, 0.4211], ["Ga", 0.5256, 0.5598, 0.4322], ["Ga", 0.7524, 0.7465, 0.4183], ["As", 0.1372, 0.368, 0.3888], ["As", 0.3819, 0.1381, 0.3873], ["As", 0.1178, 0.8857, 0.3897], ["As", 0.3649, 0.6484, 0.3939], ["As", 0.6141, 0.3844, 0.3898], ["As", 0.872, 0.1204, 0.3904], ["As", 0.627, 0.8795, 0.3817], ["As", 0.8803, 0.6231, 0.3794], ["Ga", 0.0028, 0.2517, 0.3452], ["Ga", 0.2516, 0.0077, 0.3456], ["Ga", 0.0083, 0.755, 0.3424], ["Ga", 0.2599, 0.5081, 0.347], ["Ga", 0.5036, 0.255, 0.3432], ["Ga", 0.7521, 0.0028, 0.3421], ["Ga", 0.4941, 0.7476, 0.3449], ["Ga", 0.747, 0.4931, 0.3433], ["As", 0.125, 0.125, 0.3012], ["As", 0.375, 0.375, 0.3012], ["As", 0.125, 0.625, 0.3012], ["As", 0.375, 0.875, 0.3012], ["As", 0.625, 0.125, 0.3012], ["As", 0.875, 0.375, 0.3012], ["As", 0.625, 0.625, 0.3012], ["As", 0.875, 0.875, 0.3012], ["Ga", 0.0, 0.0, 0.2582], ["Ga", 0.25, 0.25, 0.2582], ["Ga", 0.0, 0.5, 0.2582], ["Ga", 0.25, 0.75, 0.2582], ["Ga", 0.5, 0.0, 0.2582], ["Ga", 0.75, 0.25, 0.2582], ["Ga", 0.5, 0.5, 0.2582], ["Ga", 0.75, 0.75, 0.2582], ["As", 0.125, 0.375, 0.2151], ["As", 0.375, 0.125, 0.2151], ["As", 0.125, 0.875, 0.2151], ["As", 0.375, 0.625, 0.2151], ["As", 0.625, 0.375, 0.2151], ["As", 0.875, 0.125, 0.2151], ["As", 0.625, 0.875, 0.2151], ["As", 0.875, 0.625, 0.2151], ["Ga", 0.0, 0.25, 0.1721], ["Ga", 0.25, 0.0, 0.1721], ["Ga", 0.0, 0.75, 0.1721], ["Ga", 0.25, 0.5, 0.1721], ["Ga", 0.5, 0.25, 0.1721], ["Ga", 0.75, 0.0, 0.1721], ["Ga", 0.5, 0.75, 0.1721], ["Ga", 0.75, 0.5, 0.1721], ["As", 0.125, 0.125, 0.1291], ["As", 0.375, 0.375, 0.1291], ["As", 0.125, 0.625, 0.1291], ["As", 0.375, 0.875, 0.1291], ["As", 0.625, 0.125, 0.1291], ["As", 0.875, 0.375, 0.1291], ["As", 0.625, 0.625, 0.1291], ["As", 0.875, 0.875, 0.1291], ["Ga", 0.998, 0.0008, 0.0839], ["Ga", 0.2475, 0.2536, 0.0852], ["Ga", 0.9985, 0.4968, 0.0865], ["Ga", 0.2471, 0.7549, 0.0864], ["Ga", 0.5002, 0.9992, 0.086], ["Ga", 0.7502, 0.2536, 0.0829], ["Ga", 0.5039, 0.4955, 0.0857], ["Ga", 0.7524, 0.7526, 0.0867], ["As", 0.1096, 0.3677, 0.0409], ["As", 0.383, 0.1341, 0.0432], ["As", 0.1294, 0.8811, 0.0392], ["As", 0.3762, 0.6276, 0.0477], ["As", 0.6204, 0.3723, 0.0377], ["As", 0.8763, 0.1268, 0.0394], ["As", 0.6356, 0.8829, 0.0445], ["As", 0.8802, 0.6273, 0.0439], ["Ga", 0.0028, 0.2294, 0.9896], ["Ga", 0.2336, 0.0473, 0.0017], ["Ga", 0.0273, 0.7248, 0.9997], ["Ga", 0.2436, 0.4986, 0.0079], ["Ga", 0.5215, 0.2148, 0.9907], ["Ga", 0.7382, 0.0183, 0.9953], ["Ga", 0.502, 0.7636, 0.0064], ["Ga", 0.7305, 0.5281, 0.0025], ["Si", 0.6899, 0.0681, 0.4985], ["O", 0.3104, 0.8838, 0.8215], ["Si", 0.2861, 0.7726, 0.6831], ["Si", 0.5697, 0.1135, 0.7886], ["O", 0.847, 0.1481, 0.876], ["Si", 0.5234, 0.5872, 0.9442], ["O", 0.4686, 0.6598, 0.5481], ["O", 0.3363, 0.2176, 0.5816], ["O", 0.8545, 0.8414, 0.4524], ["Si", 0.8918, 0.7867, 0.7217], ["O", 0.5691, 0.6327, 0.9019], ["Si", 0.7542, 0.3726, 0.6124], ["Si", 0.2602, 0.6729, 0.9438], ["O", 0.1443, 0.7467, 0.8454], ["Si", 0.3412, 0.4543, 0.8421], ["O", 0.1763, 0.9672, 0.8795], ["O", 0.6365, 0.3131, 0.5937], ["O", 0.0938, 0.9407, 0.8032], ["O", 0.5093, 0.7947, 0.8269], ["O", 0.0766, 0.4484, 0.5769], ["O", 0.9698, 0.116, 0.6662], ["O", 0.6781, 0.1457, 0.8191], ["O", 0.6824, 0.7351, 0.5173], ["Zr", 0.5064, 0.2257, 0.5692], ["O", 0.0512, 0.6556, 0.6134], ["Si", 0.9837, 0.9951, 0.7778], ["O", 0.9888, 0.2615, 0.5326], ["O", 0.7476, 0.9565, 0.5968], ["Si", 0.8581, 0.6452, 0.793], ["O", 0.19, 0.1184, 0.4531], ["Si", 0.4053, 0.5574, 0.5755], ["O", 0.8869, 0.8452, 0.5435], ["O", 0.9272, 0.8733, 0.886], ["O", 0.6097, 0.6762, 0.6708], ["O", 0.8719, 0.3087, 0.7978], ["Si", 0.9542, 0.2287, 0.8961], ["O", 0.7286, 0.9419, 0.855], ["O", 0.7109, 0.4908, 0.6361], ["Si", 0.3877, 0.3719, 0.9337], ["O", 0.7349, 0.1011, 0.6817], ["Si", 0.3921, 0.3184, 0.7624], ["O", 0.3204, 0.6134, 0.7662], ["O", 0.2347, 0.6068, 0.9028], ["O", 0.4085, 0.9028, 0.4547], ["O", 0.407, 0.4335, 0.5495], ["O", 0.0155, 0.5865, 0.8835], ["Si", 0.1087, 0.1504, 0.6565], ["O", 0.6036, 0.6365, 0.9823], ["Si", 0.8874, 0.4101, 0.8331], ["Si", 0.6118, 0.0488, 0.6994], ["Si", 0.9287, 0.8809, 0.9355], ["O", 0.7507, 0.7977, 0.7211], ["Si", 0.1444, 0.6142, 0.8651], ["O", 0.8138, 0.9368, 0.9553], ["O", 0.9161, 0.6704, 0.7491], ["O", 0.9395, 0.7575, 0.6769], ["O", 0.0108, 0.1274, 0.7619], ["O", 0.7316, 0.9368, 0.5001], ["O", 0.1609, 0.7935, 0.661], ["O", 0.2684, 0.587, 0.5868], ["O", 0.6192, 0.043, 0.7494], ["O", 0.9312, 0.5298, 0.8093], ["O", 0.9204, 0.0639, 0.5642], ["O", 0.485, 0.0275, 0.8167], ["Si", 0.0047, 0.6089, 0.5008], ["Si", 0.1698, 0.8869, 0.8399], ["Si", 0.3252, 0.537, 0.7242], ["O", 0.0764, 0.1532, 0.8959], ["Si", 0.3633, 0.9083, 0.9341], ["Zr", 0.8524, 0.5819, 0.9044], ["O", 0.7829, 0.4668, 0.8626], ["O", 0.8464, 0.4016, 0.5756], ["O", 0.8609, 0.2554, 0.7206], ["O", 0.8022, 0.512, 0.9538], ["Si", 0.1263, 0.5842, 0.5794], ["O", 0.5026, 0.2676, 0.5105], ["O", 0.2117, 0.5187, 0.8365], ["O", 0.3453, 0.3574, 0.8066], ["O", 0.4905, 0.1104, 0.686], ["Si", 0.8219, 0.8315, 0.8567], ["O", 0.2168, 0.0677, 0.6718], ["Si", 0.1677, 0.3329, 0.7207], ["O", 0.5098, 0.4471, 0.9438], ["O", 0.8797, 0.7735, 0.8162], ["O", 0.2059, 0.4684, 0.7131], ["O", 0.9992, 0.0533, 0.4882], ["O", 0.3964, 0.6466, 0.956], ["O", 0.5265, 0.7666, 0.7388], ["Si", 0.8071, 0.8029, 0.5047], ["Si", 0.884, 0.9339, 0.5813], ["O", 0.5512, 0.8667, 0.566], ["O", 0.8838, 0.6788, 0.4971], ["O", 0.1296, 0.1394, 0.9715], ["O", 0.4311, 0.9249, 0.8908], ["O", 0.6586, 0.639, 0.4399], ["O", 0.7169, 0.6221, 0.7979], ["Si", 0.7829, 0.0715, 0.8408], ["O", 0.2802, 0.8323, 0.7285], ["O", 0.9281, 0.2682, 0.9423], ["Si", 0.6153, 0.9843, 0.5807], ["Si", 0.6154, 0.596, 0.6303], ["O", 0.0963, 0.6473, 0.5362], ["O", 0.6006, 0.9143, 0.6812], ["O", 0.2801, 0.2596, 0.739], ["Si", 0.6207, 0.786, 0.7021], ["O", 0.1708, 0.9007, 0.4834], ["Si", 0.5912, 0.7329, 0.5544], ["O", 0.3563, 0.3879, 0.8856], ["O", 0.1671, 0.6373, 0.9803], ["O", 0.0471, 0.9548, 0.9445], ["Si", 0.9277, 0.1377, 0.523], ["Si", 0.9679, 0.3949, 0.5501], ["O", 0.4503, 0.882, 0.9708], ["Si", 0.8483, 0.1872, 0.6776], ["O", 0.1851, 0.0958, 0.5335], ["O", 0.6214, 0.1033, 0.4555], ["O", 0.9721, 0.3434, 0.8663], ["O", 0.4551, 0.5418, 0.8345], ["O", 0.4998, 0.2279, 0.7716], ["O", 0.4959, 0.486, 0.4788], ["O", 0.9476, 0.7437, 0.9507], ["O", 0.2933, 0.0009, 0.596], ["O", 0.8767, 0.0214, 0.8085], ["O", 0.4236, 0.2417, 0.9475], ["Si", 0.0333, 0.7738, 0.6406], ["Si", 0.2324, 0.1184, 0.5795], ["O", 0.0797, 0.6113, 0.4585], ["O", 0.1218, 0.1616, 0.6073], ["Si", 0.1509, 0.0393, 0.4908], ["O", 0.2583, 0.8106, 0.9338], ["O", 0.0591, 0.3434, 0.7523], ["O", 0.3831, 0.8445, 0.6579], ["O", 0.6145, 0.0826, 0.541], ["O", 0.9497, 0.9063, 0.741], ["O", 0.4256, 0.4349, 0.7339], ["O", 0.9787, 0.8837, 0.6139], ["O", 0.8217, 0.2839, 0.6427], ["O", 0.3345, 0.6366, 0.6884], ["O", 0.6606, 0.6777, 0.5931], ["Si", 0.442, 0.9152, 0.8425], ["Si", 0.9481, 0.2575, 0.7593], ["Zr", 0.383, 0.7701, 0.7707], ["O", 0.9636, 0.4721, 0.5086], ["O", 0.7567, 0.718, 0.8775], ["Zr", 0.5968, 0.6387, 0.8427], ["O", 0.6332, 0.117, 0.9739], ["O", 0.2829, 0.4268, 0.9608], ["O", 0.5284, 0.0663, 0.6072], ["O", 0.486, 0.5433, 0.6164], ["Si", 0.4247, 0.3859, 0.5017], ["O", 0.1257, 0.2786, 0.678], ["Si", 0.1371, 0.0466, 0.9219], ["O", 0.3051, 0.3496, 0.4779], ["O", 0.8001, 0.1615, 0.5005], ["O", 0.2783, 0.0248, 0.9434], ["Zr", 0.3753, 0.0152, 0.6498]]}, "structure_after_r2scan": {"lattice_angstrom": [[11.336, 0.0, 0.0], [0.0, 11.336, 0.0], [0.0, 0.0, 32.936]], "sites_fractional": [["Ga", 0.9505, 0.9623, 0.4356], ["Ga", 0.2601, 0.2512, 0.4367], ["Ga", 0.0263, 0.5212, 0.4173], ["Ga", 0.265, 0.8455, 0.4432], ["Ga", 0.5003, 0.9944, 0.4247], ["Ga", 0.7013, 0.2143, 0.4215], ["Ga", 0.5233, 0.5529, 0.4326], ["Ga", 0.7504, 0.7418, 0.419], ["As", 0.1359, 0.366, 0.3884], ["As", 0.3815, 0.1368, 0.3878], ["As", 0.1152, 0.8856, 0.3912], ["As", 0.3632, 0.6469, 0.3948], ["As", 0.6131, 0.3826, 0.3893], ["As", 0.8698, 0.12, 0.391], ["As", 0.6267, 0.8771, 0.3823], ["As", 0.8807, 0.6224, 0.3797], ["Ga", 0.0009, 0.2504, 0.3451], ["Ga", 0.2502, 0.0066, 0.3461], ["Ga", 0.0084, 0.755, 0.3428], ["Ga", 0.26, 0.5086, 0.3471], ["Ga", 0.5025, 0.2534, 0.343], ["Ga", 0.7508, 0.0017, 0.3424], ["Ga", 0.4924, 0.7456, 0.3453], ["Ga", 0.7469, 0.4927, 0.3433], ["As", 0.125, 0.125, 0.3012], ["As", 0.375, 0.375, 0.3012], ["As", 0.125, 0.625, 0.3012], ["As", 0.375, 0.875, 0.3012], ["As", 0.625, 0.125, 0.3012], ["As", 0.875, 0.375, 0.3012], ["As", 0.625, 0.625, 0.3012], ["As", 0.875, 0.875, 0.3012], ["Ga", 0.0, 0.0, 0.2582], ["Ga", 0.25, 0.25, 0.2582], ["Ga", 0.0, 0.5, 0.2582], ["Ga", 0.25, 0.75, 0.2582], ["Ga", 0.5, 0.0, 0.2582], ["Ga", 0.75, 0.25, 0.2582], ["Ga", 0.5, 0.5, 0.2582], ["Ga", 0.75, 0.75, 0.2582], ["As", 0.125, 0.375, 0.2151], ["As", 0.375, 0.125, 0.2151], ["As", 0.125, 0.875, 0.2151], ["As", 0.375, 0.625, 0.2151], ["As", 0.625, 0.375, 0.2151], ["As", 0.875, 0.125, 0.2151], ["As", 0.625, 0.875, 0.2151], ["As", 0.875, 0.625, 0.2151], ["Ga", 0.0, 0.25, 0.1721], ["Ga", 0.25, 0.0, 0.1721], ["Ga", 0.0, 0.75, 0.1721], ["Ga", 0.25, 0.5, 0.1721], ["Ga", 0.5, 0.25, 0.1721], ["Ga", 0.75, 0.0, 0.1721], ["Ga", 0.5, 0.75, 0.1721], ["Ga", 0.75, 0.5, 0.1721], ["As", 0.125, 0.125, 0.1291], ["As", 0.375, 0.375, 0.1291], ["As", 0.125, 0.625, 0.1291], ["As", 0.375, 0.875, 0.1291], ["As", 0.625, 0.125, 0.1291], ["As", 0.875, 0.375, 0.1291], ["As", 0.625, 0.625, 0.1291], ["As", 0.875, 0.875, 0.1291], ["Ga", 0.9989, 0.9993, 0.0841], ["Ga", 0.2472, 0.2527, 0.0853], ["Ga", 0.9989, 0.4957, 0.0867], ["Ga", 0.247, 0.754, 0.0866], ["Ga", 0.5002, 0.9987, 0.0862], ["Ga", 0.7504, 0.2518, 0.0834], ["Ga", 0.5048, 0.494, 0.086], ["Ga", 0.7529, 0.7517, 0.087], ["As", 0.1068, 0.3631, 0.041], ["As", 0.3812, 0.1315, 0.0434], ["As", 0.1278, 0.877, 0.0392], ["As", 0.3749, 0.6244, 0.0481], ["As", 0.6185, 0.3678, 0.0384], ["As", 0.8745, 0.1227, 0.0403], ["As", 0.6346, 0.8804, 0.0449], ["As", 0.8783, 0.625, 0.0446], ["Ga", 0.9996, 0.2236, 0.9901], ["Ga", 0.2313, 0.0423, 0.0026], ["Ga", 0.0254, 0.7191, 0.0003], ["Ga", 0.2429, 0.4935, 0.0091], ["Ga", 0.5201, 0.2097, 0.9914], ["Ga", 0.7367, 0.0129, 0.9962], ["Ga", 0.5004, 0.7594, 0.0076], ["Ga", 0.7286, 0.5238, 0.0041], ["Si", 0.6867, 0.0657, 0.4991], ["O", 0.3038, 0.8749, 0.8233], ["Si", 0.2762, 0.7662, 0.6843], ["Si", 0.5626, 0.1043, 0.7891], ["O", 0.8404, 0.138, 0.8766], ["Si", 0.5206, 0.5798, 0.946], ["O", 0.4609, 0.6564, 0.5475], ["O", 0.3291, 0.2153, 0.5857], ["O", 0.8489, 0.8423, 0.4535], ["Si", 0.8837, 0.7758, 0.7231], ["O", 0.5666, 0.6248, 0.9036], ["Si", 0.7463, 0.3679, 0.6134], ["Si", 0.2583, 0.6667, 0.9451], ["O", 0.1379, 0.7375, 0.847], ["Si", 0.3363, 0.4459, 0.8437], ["O", 0.1711, 0.9573, 0.8812], ["O", 0.6296, 0.3064, 0.5948], ["O", 0.0866, 0.9309, 0.8049], ["O", 0.5033, 0.7869, 0.8284], ["O", 0.0701, 0.4435, 0.5775], ["O", 0.9592, 0.1113, 0.6668], ["O", 0.6712, 0.1342, 0.8197], ["O", 0.6746, 0.7308, 0.5162], ["Zr", 0.4981, 0.2206, 0.5706], ["O", 0.0439, 0.6486, 0.6147], ["Si", 0.9765, 0.9837, 0.7793], ["O", 0.9844, 0.2562, 0.5342], ["O", 0.7402, 0.9522, 0.5972], ["Si", 0.8519, 0.6348, 0.7948], ["O", 0.1907, 0.1152, 0.4537], ["Si", 0.3969, 0.555, 0.5749], ["O", 0.8789, 0.8363, 0.5446], ["O", 0.9222, 0.8657, 0.8871], ["O", 0.602, 0.6705, 0.6709], ["O", 0.8643, 0.2985, 0.7996], ["Si", 0.948, 0.2177, 0.8969], ["O", 0.7219, 0.9313, 0.8569], ["O", 0.7022, 0.4884, 0.6354], ["Si", 0.3856, 0.3643, 0.9351], ["O", 0.7244, 0.0968, 0.6823], ["Si", 0.386, 0.3109, 0.7635], ["O", 0.3157, 0.6067, 0.7677], ["O", 0.2331, 0.6014, 0.9039], ["O", 0.4094, 0.8994, 0.4547], ["O", 0.399, 0.4311, 0.5493], ["O", 0.0128, 0.5747, 0.8852], ["Si", 0.0983, 0.1455, 0.6577], ["O", 0.6009, 0.6297, 0.984], ["Si", 0.8821, 0.3997, 0.8349], ["Si", 0.6026, 0.0409, 0.6997], ["Si", 0.9254, 0.8722, 0.9366], ["O", 0.7427, 0.7884, 0.7229], ["Si", 0.1405, 0.6051, 0.8668], ["O", 0.8114, 0.9279, 0.9569], ["O", 0.9077, 0.6596, 0.7506], ["O", 0.9305, 0.7471, 0.6782], ["O", 0.0019, 0.1165, 0.7636], ["O", 0.7254, 0.9338, 0.502], ["O", 0.1504, 0.7878, 0.6627], ["O", 0.2602, 0.5846, 0.5863], ["O", 0.6101, 0.0339, 0.7496], ["O", 0.925, 0.5198, 0.8111], ["O", 0.9167, 0.0553, 0.5645], ["O", 0.4767, 0.0184, 0.8166], ["Si", 0.9953, 0.6027, 0.5011], ["Si", 0.1634, 0.8777, 0.8416], ["Si", 0.3175, 0.5301, 0.7257], ["O", 0.0701, 0.1423, 0.8969], ["Si", 0.3605, 0.9031, 0.9353], ["Zr", 0.8493, 0.5727, 0.906], ["O", 0.7792, 0.4553, 0.8648], ["O", 0.8405, 0.3934, 0.5772], ["O", 0.8532, 0.2461, 0.7227], ["O", 0.802, 0.5043, 0.9559], ["Si", 0.1177, 0.5799, 0.5797], ["O", 0.4899, 0.2591, 0.5121], ["O", 0.2066, 0.5092, 0.8381], ["O", 0.3419, 0.3493, 0.8081], ["O", 0.4802, 0.1007, 0.6865], ["Si", 0.8165, 0.8219, 0.8582], ["O", 0.2055, 0.0604, 0.6722], ["Si", 0.1599, 0.3248, 0.7231], ["O", 0.5073, 0.4397, 0.9457], ["O", 0.8745, 0.7626, 0.818], ["O", 0.1975, 0.4607, 0.7163], ["O", 0.9983, 0.051, 0.4889], ["O", 0.3939, 0.6394, 0.9575], ["O", 0.5182, 0.7597, 0.739], ["Si", 0.8007, 0.7992, 0.5046], ["Si", 0.8763, 0.9266, 0.5819], ["O", 0.5441, 0.8641, 0.5646], ["O", 0.8762, 0.6747, 0.4957], ["O", 0.1253, 0.1319, 0.9724], ["O", 0.4273, 0.9202, 0.8918], ["O", 0.6567, 0.6321, 0.4394], ["O", 0.7106, 0.6121, 0.7997], ["Si", 0.7755, 0.0604, 0.8419], ["O", 0.2717, 0.825, 0.7299], ["O", 0.9206, 0.2566, 0.9431], ["Si", 0.6088, 0.9804, 0.5801], ["Si", 0.6069, 0.5934, 0.6296], ["O", 0.0833, 0.6435, 0.5373], ["O", 0.5959, 0.9065, 0.6815], ["O", 0.2729, 0.2516, 0.7409], ["Si", 0.6137, 0.7785, 0.7027], ["O", 0.1749, 0.901, 0.4862], ["Si", 0.5836, 0.7297, 0.5533], ["O", 0.3525, 0.3798, 0.8872], ["O", 0.1656, 0.6321, 0.9816], ["O", 0.0443, 0.9446, 0.9463], ["Si", 0.9252, 0.1321, 0.5239], ["Si", 0.961, 0.3894, 0.5511], ["O", 0.4488, 0.8775, 0.9719], ["Si", 0.8383, 0.1824, 0.6789], ["O", 0.1796, 0.1016, 0.5342], ["O", 0.6201, 0.1016, 0.456], ["O", 0.9684, 0.3319, 0.8673], ["O", 0.4484, 0.5353, 0.8365], ["O", 0.494, 0.2201, 0.7724], ["O", 0.4974, 0.4751, 0.4789], ["O", 0.9442, 0.7345, 0.9513], ["O", 0.2809, 0.9974, 0.5961], ["O", 0.8682, 0.0078, 0.8097], ["O", 0.4218, 0.2334, 0.9482], ["Si", 0.0237, 0.7662, 0.6418], ["Si", 0.2235, 0.1184, 0.5808], ["O", 0.0751, 0.602, 0.4601], ["O", 0.1124, 0.1606, 0.6086], ["Si", 0.1501, 0.039, 0.4919], ["O", 0.2571, 0.8043, 0.9355], ["O", 0.0525, 0.3324, 0.7552], ["O", 0.3725, 0.8391, 0.6588], ["O", 0.6112, 0.0816, 0.5417], ["O", 0.9433, 0.8944, 0.7425], ["O", 0.4183, 0.4275, 0.7351], ["O", 0.9679, 0.8761, 0.6155], ["O", 0.8111, 0.2833, 0.6457], ["O", 0.3232, 0.6294, 0.6897], ["O", 0.6513, 0.6763, 0.5927], ["Si", 0.4359, 0.9073, 0.8435], ["Si", 0.9406, 0.2472, 0.7613], ["Zr", 0.3759, 0.7641, 0.7716], ["O", 0.9519, 0.4672, 0.51], ["O", 0.7526, 0.7082, 0.8791], ["Zr", 0.5907, 0.6307, 0.8442], ["O", 0.6341, 0.1144, 0.9751], ["O", 0.2813, 0.4186, 0.9626], ["O", 0.5197, 0.0598, 0.607], ["O", 0.4769, 0.5418, 0.6161], ["Si", 0.4185, 0.3811, 0.502], ["O", 0.1164, 0.2716, 0.6805], ["Si", 0.1325, 0.038, 0.9234], ["O", 0.2984, 0.3487, 0.478], ["O", 0.7984, 0.1567, 0.5013], ["O", 0.2745, 0.0186, 0.9444], ["Zr", 0.3641, 0.0094, 0.6497]]}, "definitions": "The barrier for holes is the channel's valence edge less the insulator's, and that for electrons is the insulator's conduction edge less the channel's. By our own rule, the glass's valence edge passes over one filled level for every 20 anions, which in oxides usually puts it 0.2 to 0.7 eV under the highest, and with nitrogen can put it further. Its conduction edge passes over up to as many empty levels that are spread over fewer than ten atoms.", "run_times": ["r²SCAN and HSE06 on the channel's crystal in our DFT code (8 atoms): 46 s on 16 vCPUs (Intel Xeon).", "melt, quench and vibrations of the glass with PET-MAD, 6 runs (114 atoms): 2,374 to 2,482 s each on 4 vCPUs (AMD EPYC).", "r²SCAN relaxation of the glass in our DFT code, 6 runs (114 atoms): 124 to 277 s each on 16 vCPUs (AMD EPYC, Intel Xeon).", "levels of the glass in our DFT code, once with HSE06 and twice with dielectric-dependent PBE0, 6 runs (114 atoms): 188 to 464 s each on 16 vCPUs (AMD EPYC, Intel Xeon).", "melt and quench of the insulator on the channel with PET-MAD, 10 runs (244 atoms): 585 to 1,295 s each on 16 vCPUs (AMD EPYC, Intel Xeon).", "r²SCAN relaxation of the stack in our DFT code, 10 runs (244 atoms): 261 to 763 s each on 16 vCPUs (AMD EPYC, Intel Xeon)."]}